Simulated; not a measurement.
{"formula": "RbPaSnS4", "space_group": "Imma", "property": "refractive index and optical absorption", "method": {"name": "r²SCAN+rVV10 by independent particles, moved to HSE06's gap, without excitons, local fields, phonons or spin–orbit coupling", "program": "dft", "known_error": "In our tests on 54 crystals with direct gaps over 1.2 eV, it missed the refractive index measured below the gap by 3% on average, while Abbe numbers were about a quarter too high, and absorption near the edge was often only half the measured."}, "notes": ["If p, d or f levels of Pa form a band edge, spin–orbit coupling mixes them, which can brighten a weak or forbidden transition, though not one that parity forbids, and can shrink the spread between polarisations. r²SCAN+rVV10 misplaces the f levels of Pa, so the transitions from or to them are unreliable.", "The onsets share the error of HSE06's gap. In our three tests on gaps that end in an empty f level, HSE06 without spin–orbit coupling lay 0 to 1.1 eV above the measured optical gap.", "Coordinates of k are in the reciprocal axes of the conventional cell.", "The remaining notes are on the crystal's structure and ground state.", "Few compounds of Pa have been made, so a missing competing phase is likelier than usual.", "With spin–orbit coupling a gap in r²SCAN+rVV10 is usually too narrow, so it needn't be nearer the real one than the gap without."], "caution": "Some of these results are doubtful; see the notes after them.", "values": {"refractive_index_at_long_wavelengths": 2.51, "electronic_permittivity": 6.3, "refractive_index_at_589_nm": 2.82, "refractive_index_at_589_nm_by_polarisation": {"along a": 2.81, "along b": 2.83, "along c": 2.81}, "birefringence_at_long_wavelengths": 0.033, "birefringence_at_589_nm": 0.028, "abbe_number": null, "onset_of_direct_absorption_at_1_per_μm_eV": 2.14, "onset_above_band_gap_eV": 0.72, "onset_of_direct_absorption_at_10_per_μm_eV": 3.07, "direct_absorption_at_589_nm_per_μm": 0.85, "efficiency_of_an_ideal_solar_cell_0.5_μm_thick_by_direct_absorption_percent": 13.7}, "structure": {"cell": {"a": 8.367, "b": 9.599, "c": 10.324}, "sites": [["Rb", "4e", 0, 0.25, 0.6923], ["Pa", "4c", 0.25, 0.25, 0.25], ["Sn", "4a", 0, 0, 0], ["S", "8h", 0, 0.0736, 0.2675], ["S", "8i", 0.2077, 0.25, 0.0031]], "relaxed_in": "r²SCAN+rVV10", "starting_structure": "a calculated one from the Alexandria database"}, "ground_state": {"method": "r²SCAN+rVV10", "program": "dft", "energy_above_hull_meV_per_atom": 99, "magnetic_order": "none"}, "notes_on_the_results": {"notes": ["Every transition is moved up by 0.67 eV, which makes the least direct gap 1.64 eV, as in HSE06. The band gap in HSE06 is 1.42 eV, and without phonons nothing is absorbed between the two.", "The transition across r²SCAN+rVV10's least direct gap, at the zone-boundary point k = (0, 0, 1), is forbidden or nearly so: its Kane energy 2|p|²/m is under 0.01 eV. The first transition at that point whose mean Kane energy is 1 eV or more lies 1.88 eV higher.", "Direct absorption that is under 1 per μm, but can still matter in a thick piece, begins at the least direct gap of 1.64 eV.", "Some polarisation reaches 1 per μm at 2.00 eV, and at 2.22 eV all of them do, a spread of 0.22 eV. By axis, it is first reached at 2.22 eV along a, 2.00 eV along b and 2.19 eV along c.", "Up to 9 eV, the mean ε₂, smoothed by 0.1 eV, has peaks of 7.1 at 3.9 eV, 10 at 4.7 eV and 8.8 at 5.5 eV.", "Light of 589 nm lies above the direct gap, so the index there is the real part of a complex one, which we haven't tested and which can change fast with the wavelength. The mean index rises by 0.1902 from 656 to 486 nm, for an Abbe number of 9.6, which doesn't count, since the crystal absorbs at or near those wavelengths.", "Sunlight (AM1.5G) offers 32.0 mA/cm² above the band gap of 1.42 eV, of which a film 500 nm thick on a mirror, with no reflection at its front, absorbs 13.5 by direct transitions. With only the radiative loss of a perfect absorber with that gap, a film's efficiency would be 13.7%.", "Spin–orbit coupling, which is left out, narrows the least direct gap by 0.19 eV, and may move the onsets by as much. The absorption at 589 nm could then be much stronger.", "The remaining notes are on the crystal's structure and ground state.", "The crystal's relaxation moved far from the starting structure.", "At its size, the gap in r²SCAN+rVV10 is typically 20 to 40% too narrow, by our tests, and can be under half the real one."]}, "run_times": {"this_property": ["HSE06 single point with band energies (14 atoms, 45 k-points, bands at 5 k-points): 3.2 min on 16 vCPUs (Intel Xeon).", "r²SCAN+rVV10 single point with independent-particle optics (14 atoms, 96 k-points, 48-point k-mesh for the optics, 157 bands, k·p interpolation between the k-points): 2.1 min on 4 vCPUs (Intel Xeon).", "r²SCAN+rVV10 single point with independent-particle optics (14 atoms, 96 k-points, 1 k-point for the optics, 47 empty bands): 82 s on 4 vCPUs (Intel Xeon).", "Together these used 66 vCPU-minutes."]}}